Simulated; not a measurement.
{"formula": "CoAs2O6", "space_group": "P-31m", "property": "surface energy and band edges", "of": {"face": "(1 0 -1 2)", "termination": "O, with As at 0.23 Å beneath it as cut"}, "method": {"name": "r²SCAN+U (U = 2.3 eV on Co) on a slab", "program": "dft", "known_error": "Magnets with a gap are untested, and on ten faces of other crystals ionisation energies were on average 0.8 eV too low in r²SCAN and 0.4 eV off in HSE06, and up to 1.7 and 1.1 too low. No slab in those tests had a U."}, "notes": ["The slab was started in the crystal's magnetic order, and no other was tried at the face.", "The band edges are the crystal's own, and leave out the face's states in the gap.", "The moments are sizes, for each element's outermost atoms, however deep those lie. Each is within a sphere whose radius is about 0.4 of its atom's shortest bond, so a change in that bond at the face changes the value by that alone.", "The cut breaks 8.8 As–O (1.83 Å) and 8.8 Co–O (2.14 Å) bonds per nm², for the two new faces together.", "The slab is bare and stoichiometric. A learned potential (PET-OMat) chose its cut and starting positions, from which r²SCAN+U relaxed it, with its middle held. A reconstruction may have been missed.", "The remaining notes are on the crystal's structure and ground state.", "In our tests on oxides, the gap in r²SCAN with a U missed measured ones by 0.5 eV on average, and was about as often too wide as too narrow.", "r²SCAN+U can choose the wrong magnetic order, or give one to a crystal that really has none."], "caution": "Some of these results are doubtful; see the notes after them.", "structure": {"cell": {"a": 4.789, "c": 4.503}, "sites": [["Co", "1a", 0, 0, 0], ["As", "2d", "1/3", "2/3", 0.5], ["O", "6k", 0.3638, 0, 0.276]], "relaxed_in": "r²SCAN+U (U = 2.3 eV on Co)", "starting_structure": "a calculated one from the Materials Project", "slab": {"atoms": 162, "thickness_A": 17.8, "surface_cell": {"a": 4.79, "b": 18.88, "gamma": 90.0}}}, "values": {"surface_energy_J_per_m2": 0.87, "ionisation_energy_eV": 8.03, "electron_affinity_eV": 4.87, "gap_at_face_eV": 2.56, "filled_surface_states_above_valence_top_eV": 0.6, "tensile_surface_stress_averaged_over_directions_N_per_m": 1.3, "outer_atoms_move_out_from_slab_middle_A": {"O": 0.1}, "moment_within_spheres_of_topmost_atoms_μB": {"Co": 2.57}, "their_moment_within_spheres_in_the_crystal_μB": {"Co": 2.67}}, "ground_state": {"method": "r²SCAN+U", "program": "dft", "energy_above_hull_meV_per_atom": 0, "magnetic_order": "antiferromagnetic"}, "notes_on_the_results": {"notes": ["A calculation of the band edges in HSE06 failed.", "In the slab's middle, the orbitals that have a U started from the crystal's own filling. Near its faces they went on from a thinner slab's, which had started from that too. The free atoms were slightly shaken. Some or all of the outer Co ions ended in another filling than the crystal's. The outer ions' other fillings weren't searched, and one may lie lower."]}, "run_times": {"this_property": ["The learned potential PET-OMat, first guess at the structure, which DFT may not use (18 atoms): 13 s on 4 vCPUs (AMD EPYC).", "The learned potential PET-OMat, screening and relaxations of candidate slabs, 5 runs: from 13 s (at most 96 atoms) to 5.5 min (at most 96 atoms, 7 faces) on 16 vCPUs (AMD EPYC), summing to 17 min.", "r²SCAN+U relaxation in a fixed cell, 11 runs (spin-polarised): from 34 s (18 atoms, 80 k-points, 5 steps) to 6.1 min (162 atoms, 4 k-points, cell with vacuum, 6 steps) on 16 vCPUs (AMD EPYC), summing to 35 min.", "r²SCAN+U single point, 14 runs (spin-polarised): from 20 s (36 atoms, 45 k-points) to 5.8 min (162 atoms, 10 k-points, cell with vacuum) on 16 vCPUs (AMD EPYC), summing to 22 min.", "r²SCAN+U single point (18 atoms, 80 k-points, spin-polarised): 33 s on 4 vCPUs (AMD EPYC).", "r²SCAN+U single point with band energies, 4 runs (spin-polarised, cell with vacuum): from 3.5 min (108 atoms, 10 k-points, bands at 22 k-points) to 12 min (162 atoms, 10 k-points, bands at 14 k-points) on 16 vCPUs (AMD EPYC), summing to 27 min.", "r²SCAN+U single point with band energies, 2 runs (18 atoms, bands at 1 k-point, spin-polarised): 11 s (32 k-points) and 12 s (48 k-points) on 4 vCPUs (AMD EPYC).", "HSE06 single point with band energies (18 atoms, 32 k-points, bands at 1 k-point, spin-polarised): 25 s on 16 vCPUs (AMD EPYC).", "HSE06 single point, unfinished (108 atoms, 3 k-points, spin-polarised, cell with vacuum): 5.0 h on 32 vCPUs (AMD EPYC).", "HSE06 single point, unfinished (72 atoms, 6 k-points, spin-polarised, cell with vacuum): 10 h on 16 vCPUs (AMD EPYC).", "HSE06 single point, 2 runs (72 atoms, 3 k-points, spin-polarised, cell with vacuum): 92 min to 1.8 h each on 16 vCPUs (AMD EPYC).", "Together these used 401 vCPU-hours.", "These runs were for 4 cuts of its faces together."]}}